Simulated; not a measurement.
{"step": "MoO2(acac)2* → MoO2(acac)* + acac*", "covered_by": "NH*, 8 in the cell, or 4.6 a nm²", "abbreviations": {"acac": "acetylacetonate, C5H7O2"}, "face": "Mo(110)", "about": "Part of a network of reactions for the thermal atomic layer deposition of Mo on itself. The slab was cut from the crystal at rev-vdW-DF2's lattice (a = 3.149 Å), and is 6.7 Å thick, with its lowest 50% of atoms held. In rev-vdW-DF2's tests of this slab with Cl, CO and an adatom, a finer k-mesh than the energies' moved an energy of adsorption by up to 0.03 eV (1.5%), a wider cell (where the site was the same) by 0.02 eV (0.8%), and more held layers by 0.02 eV (0.9%), where the percentages are of those energies' mean size. ", "method": "Plane-wave PAW DFT in our DFT code. rev-vdW-DF2 made the structures and vibrations, from starts that learned potentials proposed, and r²SCAN+rVV10, optB88-vdW and RPBE are single points on those structures. optB88-vdW is close kin to rev-vdW-DF2, so their agreement shows little. RPBE has no dispersion, so it binds large fragments too weakly, to the slab and to each other. A star marks what is adsorbed. Energies are electronic, with no zero-point energy unless they say so. PET-MAD ran with D3 dispersion. The slab is Mo100, with its lowest 50 atoms held, in a cell of 1.75 nm² by 27.5 Å, with a dipole correction. Its k-mesh is 2×2 shifted for structures and 3×3 for energies, which are extrapolated from a Gaussian smearing of 0.2 eV. Each energy had a search for lower electronic states. rev-vdW-DF2's also tested for a magnet, and the other methods have spin only where it found one. In a bond or a structure the slab's atoms are marked (s) and the layer's (l), and z is from the slab's highest atom under the layer alone. Atoms count as bonded within 1.22 times the sum of their covalent radii plus 0.1 Å, and hollows of different stacking aren't told apart. Wavenumbers are with the slab held still, so by the reduced mass the stretch of a bond to one of its atoms is too low, by up to about half where that atom is much the lighter. The layer is held still too, so the stretch of a heavy atom's bond to one of its light atoms can be several times too low. The layer's copies are spectators, and whatever the equation names is added to them. Every structure has that same count, which stay whole on the slab but are arranged anew, and its energy is taken against the layer alone, as its own search arranged it, which needn't be the lowest way. What is added can squeeze the spectators into the rest of a small cell, which can cost more than on a wide face at this coverage. Only a metal atom that is added, bare or in a complex, may bond to spectators, and not if one of its ligands is their like. Any other bond to one counts as another species, and so as another step. Whether such a layer would form, or last at a process's temperature, isn't tested here. Each reactant and product is at its lowest found, in a cell of its own with the whole layer. But MoO2(acac)2* was sought by landing the free molecule, so a lower form may lie behind a barrier. A path may pass through such a form, and the values still count from the given one.", "the_layer_alone_in_rev-vdW-DF2": {"copies_by_their_bonds": {"N to 3 Mo": 6, "N to 4 Mo": 2}}, "search": "The learned potential PET-MAD began 64 scans, tried tops in 64 further arrangements of the spectators, and refined the lowest. DFT tried 3 of its lowest paths, and a lower one may exist. Moves between sites, of the spectators too, are taken to be faster than the step.", "known_errors": ["Against 15 barriers of small molecules on Ru, Rh, Ir and NiAl, derived from measurements (three are those of functionals that match molecular beams, one of them RPBE), the mean absolute error was 0.41 eV (46% of the mean size) in rev-vdW-DF2, 0.50 (55%) in r²SCAN+rVV10, 0.35 (39%) in optB88-vdW and 0.16 (18%) in RPBE. On average rev-vdW-DF2 put the 7 from the gas 0.56 eV (77%) too low, the 5 splittings on the surface 0.29 eV (31%) too low and the 3 recombinations 0.28 eV (22%) too high. In rev-vdW-DF2, 29 differences between them of over 0.2 eV (0.87 on average) were 58% off, and 86% had the right sign. So rev-vdW-DF2 missed our pass mark (0.2 eV and 25%, with differences under 50% off and 85% right in sign). RPBE met it. Trends between faces are barely tested. No measured case had a halogen, a precursor or a large ligand, or was on Mo or a silicide.", "In all 26 whole reactions that were checked against tabulated enthalpies (of metal halides, carbonyls and RuO₄), all four methods put the way from the gaseous precursor to the film too far uphill, by a mean 1.6 to 1.9 eV a molecule (47% to 57% of the mean size). Their spread doesn't show this error, and how it's shared among the steps is unknown.", "That check is of clean faces. Among spectators only two values were checked, water's binding among O on Ru and CO's barrier to burning among O on Rh (with 0.44 of a layer, against the measured 0.5), and the mean absolute error was 0.18 eV (20% of the mean size) in rev-vdW-DF2, 0.33 (37%) in r²SCAN+rVV10, 0.18 (21%) in optB88-vdW and 0.27 (30%) in RPBE. These are too few for a pass.", "A lower arrangement may exist. A fragment that is no step's reactant has seldom had such a start.", "Of 161 random states and tops on covered faces, a search twice as long from another seed found one lower by over 0.1 eV for 29 (18%), by 1.12 eV at most, and only a higher one for 25. It found one for 1 of the 2 that had none.", "In 14 random cases with no spin in the narrower cells, VASP's r²SCAN+rVV10 gave the saddles' heights over their two ends within 0.008 eV of this program's on average (1.0% of their mean size), and 0.04 eV at worst."], "outcome": "On the lowest proposed path DFT couldn't converge this step's saddle, so the barrier is only an estimate, which may be too high or too low. The top is no stationary point: DFT relaxed it with its reacting coordinates held where PET-MAD's path was highest, and with springs on any other bond within the adsorbate that was about to part. Its distances from the slab were held too, as a first relaxation slid away from that point or was otherwise unsound. ", "top_above_the_free_molecule_eV": {"clean": {"rev-vdW-DF2": -5.96, "r²SCAN+rVV10": -6.57, "optB88-vdW": -5.92, "RPBE": -2.52}}, "entrance": "PET-MAD pressed the molecule through the layer onto the slab and lifted it off in several ways, and DFT relaxed only the highest point of the lowest one or two, with the height of its centre held and springs that keep its bonds from stretching far, which can raise it. A point whose layer then moved by over 0.8 Å is passed over, so the easiest way in may be lower. It lay 3.3 Å from the slab, and at -0.74 eV against the free molecule in rev-vdW-DF2. So no clear barrier over the gas was seen, but the potential may hide one further in. The layer moved by up to 0.4 Å in that relaxation, so a point further in may lie higher.", "in_rev-vdW-DF2": {"apart": {"MoO2(acac)2*": "Mo to 4 Mo; C to 2 Mo (×2); O to 1 Mo; O to 3 Mo (×2)"}, "at_the_top": {"bonds_to_the_slab_Å": {"Mo1–Mo(s)": [2.51, 2.65, 2.89, 3.01], "C6–Mo(s)": [2.62], "C8–Mo(s)": [2.39, 2.65], "C10–Mo(s)": [2.17], "O15–Mo(s)": [2.18, 2.33, 2.45], "O30–Mo(s)": [2.12, 2.15, 2.16], "O31–Mo(s)": [2.08, 2.11, 2.16]}, "own_bonds_Å": {"C2–C6": 1.5, "C6–O7": 1.29, "C6–C8": 1.46, "C8–C10": 1.48, "C10–C11": 1.51, "C10–O15": 1.37, "C16–C20": 1.5, "Mo1–O21": 2.05, "C20–O21": 1.29, "C20–C22": 1.4, "C22–C24": 1.4, "C24–C25": 1.5, "Mo1–O29": 2.09, "C24–O29": 1.29, "Mo1–O30": 2.01}, "bader_charge_e": -2.92, "bader_charges_e": {"Mo1": 1.31, "C2": 0.02, "C6": 0.68, "O7": -1.15, "C8": -0.23, "C10": 0.39, "C11": 0.03, "O15": -1.12, "C16": 0.01, "C20": 0.72, "O21": -1.15, "C22": -0.06, "C24": 0.72, "C25": 0.02, "O29": -1.14, "O30": -1.08, "O31": -1.08}, "work_function_eV": {"the_layer_alone": 3.69, "with_it": 3.04}, "wavenumbers_cm-1": "51i 19i 34 45 72 87 102 106 115 125 141 151 156 170 178 185 197 208 219 224 235 244 267 274 290 310 374 376 390 402 412 413 422 431 471 505 518 524 527 550 616 630 645 738 770 846 897 928 928 951 976 987 1000 1002 1003 1010 1013 1136 1165 1166 1213 1270 1324 1338 1342 1343 1346 1353 1400 1405 1410 1415 1417 1420 1421 1433 1434 1480 1512 2890 2905 2919 2924 2939 2960 2972 2974 2994 3015 3020 3035 3039 3100", "to_the_nearest_spectators_Å": ["H13–H(l) 2.25", "H19–H(l) 2.52", "O30–N(l) 2.79"]}}, "doubts": ["Some of these results are doubtful; see the notes after them."], "notes_on_the_results": {"doubts": ["In rev-vdW-DF2 1 of 4 starts of MoO2(acac)2* on the clean face didn't stay as they were. The lowest of those became MoO(acac)2* + O*, 0.04 eV below the given state, which may be short-lived."]}, "run_times": ["a search for a fragment's layers with the learned potential PET-MAD (158 atoms): 1,638 s on 16 vCPUs (AMD EPYC).", "anneals by molecular dynamics, and relaxations with a learned potential, and not DFT (116 atoms): 90 s on one shared H100.", "relaxations with a learned potential, and not DFT (116 atoms): 1 s on one shared H100.", "rev-vdW-DF2 relaxation of a slab in our DFT code, 4 runs (116 atoms): 128 to 155 s each on 16 vCPUs (AMD EPYC).", "rev-vdW-DF2 single point on a slab in our DFT code, with a search for lower electronic states, 2 runs (116 atoms): 69 to 354 s each on 16 vCPUs (AMD EPYC, Intel Xeon).", "a search for a fragment's poses with the learned potential PET-MAD (131 atoms): 2,301 s on 16 vCPUs (AMD EPYC).", "a search for a step's saddles with the learned potential PET-MAD, 2 runs (131 to 147 atoms): 2,277 to 7,328 s each on 16 vCPUs (AMD EPYC).", "a search for a fragment's poses among spectators with the learned potential PET-MAD (147 atoms): 3,275 s on 16 vCPUs (Intel Xeon).", "rev-vdW-DF2 search for a saddle and its ends in our DFT code, with the learned potential PET-MAD choosing the steps (147 atoms): 13,865 s on 16 vCPUs (AMD EPYC).", "a run of our DFT code that needed more memory, 2 runs (116 to 147 atoms): 274 to 757 s each on 16 vCPUs (AMD EPYC, Intel Xeon).", "rev-vdW-DF2 single point on a slab in our DFT code, with a search for lower electronic states, 2 runs (116 to 147 atoms): 300 to 814 s each on 32 vCPUs (AMD EPYC, Intel Xeon).", "r²SCAN+rVV10 single point on a slab in our DFT code, with a search for lower electronic states, 2 runs (116 to 147 atoms): 416 to 597 s each on 16 vCPUs (AMD EPYC, Intel Xeon).", "optB88-vdW single point on a slab in our DFT code, with a search for lower electronic states, 2 runs (116 to 147 atoms): 120 to 171 s each on 16 vCPUs (AMD EPYC).", "RPBE single point on a slab in our DFT code, with a search for lower electronic states, 2 runs (116 to 147 atoms): 95 to 250 s each on 16 vCPUs (AMD EPYC, Intel Xeon).", "rev-vdW-DF2 relaxation of a held top in our DFT code, with the learned potential PET-MAD choosing the steps (147 atoms): 575 s on 16 vCPUs (Intel Xeon).", "rev-vdW-DF2 force constants of an adsorbate by finite differences in our DFT code, 6 runs (147 atoms): 1,297 to 5,304 s each on 16 vCPUs (AMD EPYC, Intel Xeon)."]}